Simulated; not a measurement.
{"formula": "HfTe6Cl6", "space_group": "Pbcm", "property": "relaxed structure and formation energy", "method": {"name": "r²SCAN+rVV10", "program": "dft", "known_error": "On crystals of molecules or chains in our tests, it missed measured formation enthalpies by 0.07 eV per atom and volumes by 3% on average. Its competing phases and elements may have used any of our builds. Put on one zero, their energies agreed within 0.13 meV per atom in nine of ten, but about one magnetic run in fifty ended in another state."}, "notes": ["A learned potential took the relaxation's first steps, and DFT finished it. No distortion of lower symmetry was looked for, except any that an order of spins or orbitals brings, so the crystal may be unstable against one.", "The values with spin–orbit coupling rest on a further run, with no atom moved. All the others leave it out.", "The hull is built from a list of measured and predicted phases of these elements, in the same method. Most of those were relaxed by a learned potential and then loosely by DFT, which in a few left the potential's cell as it was.", "In our tests the cohesive energies of 22 transition metals missed by 0.4 eV per atom on average, and a compound carries its elements' errors in proportion.", "A label such as Te1 counts that element's sites, in the structure's order.", "The formation energy is relative to hcp Hf, trigonal Te and Cl₂ molecules.", "Our list of phases has no other structure of this formula, so none was compared.", "The gap in r²SCAN+rVV10 is typically 20 to 30% too narrow, by our tests."], "values": {"formation_energy_eV_per_atom": -1.01, "energy_above_hull_meV_per_atom": 0, "cohesive_energy_eV_per_atom": 3.29, "band_gap_eV": 1.34, "gap_is_direct": false, "least_direct_gap_eV": 1.38, "density_g_per_cm3": 4.88, "volume_Å3_per_atom": 30.26, "magnetic_order": "none", "formation_energy_with_spin_orbit_eV_per_atom": -1.011, "band_gap_with_spin_orbit_eV": 1.24, "least_direct_gap_with_spin_orbit_eV": 1.29, "dimensions_of_bonding": 1, "is_polar": false, "nearest_neighbours_Å": {"Hf–Cl": 2.42, "Te–Te": 2.72}, "neighbours": {"Hf": "6 Cl at 2.42 to 2.48 Å [HfCl₆ octahedron]", "Te1": "2 Te at 2.78 Å (100° apart) and 2 Cl at 3.13 Å", "Te2": "2 Te at 2.84 Å (87° apart)", "Te3": "2 Te at 2.72 and 2.83 Å and 1 Cl at 3.10 Å", "Te4": "3 Te (1 at 2.78, 1 at 2.83 and 1 at 2.84 Å)", "Cl1 and Cl2": "1 Hf at 2.42 to 2.43 Å", "Cl3 and Cl4": "1 Hf at 2.45 to 2.48 Å and 1 Te at 3.10 to 3.13 Å (Hf–Cl–Te 107 to 138°)"}, "lowest_mixture_of_other_formulas": [{"formula": "HfTe8Cl6", "space_group": "P-1", "share_of_atoms": 0.641, "formation_energy_eV_per_atom": -0.872, "structure_is_from": "the Materials Project"}, {"formula": "HfTe2Cl5", "space_group": "C2/m", "share_of_atoms": 0.274, "formation_energy_eV_per_atom": -1.497, "structure_is_by_analogy": true}, {"formula": "Te3Cl2", "space_group": "P2_1/c", "share_of_atoms": 0.086, "formation_energy_eV_per_atom": -0.421, "structure_is_from": "the Materials Project"}], "energy_above_that_mixture_meV_per_atom": -5}, "measured": ["Measured at an unlisted temperature: a = 10.948 Å, b = 10.863 Å and c = 13.250 Å (Baumann and Beck, Zeitschrift für anorganische und allgemeine Chemie 630, 2078, 2004; COD 1534883). The relaxed volume is 0.1% smaller. In the measured cell, the relaxed fractional coordinates put every atom within 0.06 Å of its measured place.", "Measured: volume 30.30 Å³/atom (diffraction)."], "structure": {"cell": {"a": 10.936, "b": 10.929, "c": 13.167}, "sites": [["Hf", "4d", 0.2373, 0.2018, 0.25], ["Te", "4c", 0.516, 0.25, 0], ["Te", "4d", 0.2296, 0.7637, 0.25], ["Te", "8e", 0.1143, 0.6296, 0.5255], ["Te", "8e", 0.3207, 0.5985, 0.1011], ["Cl", "4d", 0.0677, 0.0578, 0.25], ["Cl", "4d", 0.4127, 0.337, 0.25], ["Cl", "8e", 0.1434, 0.1708, 0.6183], ["Cl", "8e", 0.3414, 0.0747, 0.1198]], "relaxed_in": "r²SCAN+rVV10", "before_relaxation": {"source": "a measured one from the Crystallography Open Database", "space_group": "Pbcm", "cell": {"a": 10.948, "b": 10.863, "c": 13.25}, "sites": [["Hf", "4d", 0.2388, 0.201, 0.25], ["Te", "4c", 0.5187, 0.25, 0], ["Te", "4d", 0.2345, 0.7615, 0.25], ["Te", "8e", 0.1145, 0.6291, 0.523], ["Te", "8e", 0.3195, 0.5979, 0.1009], ["Cl", "4d", 0.0698, 0.0569, 0.25], ["Cl", "4d", 0.4133, 0.3378, 0.25], ["Cl", "8e", 0.1443, 0.1717, 0.6201], ["Cl", "8e", 0.3432, 0.0735, 0.1203]]}}, "notes_on_the_results": {"notes": ["The strongest bonds, judged by their lengths, form chains and separate HfCl₆ groups, and the shortest contact between those is Te–Cl at 3.10 Å.", "The relaxed crystal is itself among the listed phases, one from the Materials Project, and the Materials Project or the COD lists a sample in its space group.", "No moments survive from a start with parallel spins.", "The band gap is indirect, from Γ to a point near k = (0.04, 0.37, 0.19). At their nearest, the two edges' k-points lie 0.24 Å⁻¹ apart. The least direct gap lies at Γ. Here k is in the reciprocal axes of the conventional cell."]}, "run_times": {"relaxation_and_ground_state": ["The learned potential PET-MAD, first guess at the structure, which DFT may not use (52 atoms): 21 s on 4 vCPUs (AMD EPYC).", "r²SCAN+rVV10 single point (52 atoms, 8 k-points, spin-polarised): 22 s on 16 vCPUs (AMD EPYC).", "r²SCAN+rVV10 single point (52 atoms, 4 k-points): 37 s on 4 vCPUs (Intel Xeon).", "r²SCAN+rVV10 relaxation, 2 runs (52 atoms): 20 s (36 k-points, 2 steps) and 77 s (8 k-points, 10 steps) on 16 vCPUs.", "r²SCAN+rVV10 single point with band energies, 4 runs (52 atoms, 8 k-points): from 27 s (bands at 5 k-points) to 1.8 min (bands at 34 k-points) on 16 vCPUs (Intel Xeon), summing to 4.0 min.", "r²SCAN+rVV10+SOC single point with band energies (52 atoms, 4 k-points, bands at 14 k-points): 76 s on 16 vCPUs (AMD EPYC).", "Together these used 2.0 vCPU-hours."]}}